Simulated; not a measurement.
{"formula": "Fr2NaBiI6", "space_group": "Fm-3m", "property": "refractive index and optical absorption", "method": {"name": "r²SCAN with spin–orbit coupling, by independent particles, with the shift that would give HSE06's gap without the coupling, and without excitons, local fields or phonons", "program": "dft", "known_error": "In our tests it missed 15 measured gaps of compounds of Tl, Pb or Bi by 0.4 eV on average, mostly too low, and eight refractive indices were 4% too high."}, "notes": ["Each transition is smeared by 0.1 eV, which limits how well an onset is placed.", "The remaining notes are on the crystal's structure and ground state.", "Nearly all the compounds of Fr from which the hull is built are copies of like elements' compounds, so a missing competing phase is likelier than usual.", "Without spin–orbit coupling, the gap in r²SCAN+rVV10 of a compound of Pb, Bi or Po can be far wider than the real one, as it is in PbTe and Bi₂Te₃.", "With spin–orbit coupling a gap in r²SCAN+rVV10 is usually too narrow, so it needn't be nearer the real one than the gap without."], "caution": "Some of these results are doubtful; see the notes after them.", "values": {"refractive_index_at_long_wavelengths": 2.17, "electronic_permittivity": 4.7, "refractive_index_at_589_nm": 2.45, "abbe_number": null, "onset_of_direct_absorption_at_1_per_μm_eV": 2.4, "onset_above_band_gap_eV": 0.07, "onset_of_direct_absorption_at_10_per_μm_eV": 2.61, "direct_absorption_at_589_nm_per_μm": 0, "efficiency_of_an_ideal_solar_cell_0.5_μm_thick_by_direct_absorption_percent": 14.4}, "structure": {"cell": {"a": 12.23}, "sites": [["Fr", "8c", 0.25, 0.25, 0.25], ["Na", "4a", 0, 0, 0], ["Bi", "4b", 0.5, 0.5, 0.5], ["I", "24e", 0.2509, 0, 0]], "relaxed_in": "r²SCAN+rVV10", "starting_structure": "a guess, made by putting other elements into another crystal's structure, with its cell estimated from like compounds, by learned potentials and a fit to DFT's volumes"}, "ground_state": {"method": "r²SCAN+rVV10", "program": "dft", "energy_above_hull_meV_per_atom": 26, "magnetic_order": "none"}, "notes_on_the_results": {"notes": ["Every transition is moved up by 0.41 eV, which without the coupling would make the least direct gap 3.28 eV, as in HSE06. The coupling narrows r²SCAN's least direct gap by 0.95 eV, to 1.92 eV, which the shift makes 2.33 eV. The band gap is taken as 2.33 eV too, since the change in r²SCAN's would leave the one in HSE06 at 2.34 eV, above that direct gap.", "Up to 9 eV, the mean ε₂, smoothed by 0.1 eV, has peaks of 5.9 at 2.8 eV, 3.9 at 3.6 eV, 4.0 at 4.2 eV and 5.7 at 7.2 eV.", "The index rises by 0.6383 from 656 to 486 nm, for an Abbe number of 2.3, which doesn't count, since the crystal absorbs at or near those wavelengths.", "Sunlight (AM1.5G) offers 8.5 mA/cm² above the band gap of 2.33 eV, of which a film 500 nm thick on a mirror, with no reflection at its front, absorbs 7.7. With only the radiative loss of a perfect absorber with that gap, a film's efficiency would be 14.4%.", "Without the coupling, by the same functional and shift, absorption would reach 1 per μm at 3.28 eV, which is 0.28 eV above its band gap of 3.00 eV; the index at 589 nm would be 2.25; the Abbe number would be 9.3; a film's efficiency would be 2.2%."]}, "run_times": {"this_property": ["r²SCAN single point, 2 runs (10 atoms): 15 s (3×3×3 k-mesh) and 16 s (5×5×5 k-mesh) on 4 vCPUs (Intel Xeon).", "r²SCAN single point with band energies, 2 runs (10 atoms, 3×3×3 k-mesh): 24 s (bands at 13 k-points) and 31 s (bands at 22 k-points) on 4 vCPUs (Intel Xeon).", "HSE06 single point with band energies (10 atoms, 3×3×3 k-mesh, bands at 3 k-points): 18 s on 32 vCPUs (Intel Xeon).", "r²SCAN+SOC single point with band energies (10 atoms, 3×3×3 k-mesh, with a search for the band edges over many further k-points): 2.5 min on 16 vCPUs (Intel Xeon).", "r²SCAN+SOC single point with independent-particle optics (10 atoms, 4×4×4 k-mesh, 20×20×20 k-mesh for the optics, 150 empty bands): 43 min on 32 vCPUs (Intel Xeon).", "r²SCAN single point with independent-particle optics (10 atoms, 4×4×4 k-mesh, 20×20×20 k-mesh for the optics, 75 empty bands): 3.3 min on 16 vCPUs (Intel Xeon).", "r²SCAN single point with independent-particle optics (10 atoms, 4×4×4 k-mesh, 75 empty bands, k·p interpolation between the k-points): 3.7 min on 4 vCPUs (Intel Xeon).", "Together these used 25 vCPU-hours."]}}